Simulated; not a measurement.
{"formula": "NaOH", "space_group": "Pbcm", "property": "relaxed structure and formation energy", "method": {"name": "r²SCAN", "program": "dft", "known_error": "On oxides and halides in our tests, it missed measured formation enthalpies by 0.07 eV per atom and volumes by 1% on average. Its competing phases and elements may have used any of our builds. Put on one zero, their energies agreed within 0.13 meV per atom in nine of ten, but about one magnetic run in fifty ended in another state."}, "notes": ["A learned potential took the relaxation's first steps, and DFT finished it. No distortion of lower symmetry was looked for, except any that an order of spins or orbitals brings, so the crystal may be unstable against one.", "The hull is built from a list of measured and predicted phases of these elements, in the same method. Most of those were relaxed by a learned potential and then loosely by DFT, which in a few left the potential's cell as it was.", "The formation energy leaves out zero-point energy, which matters with so much hydrogen.", "The formation energy is relative to bcc Na, O₂ molecules and H₂ molecules.", "The gap in r²SCAN is typically 20 to 30% too narrow, by our tests."], "caution": "Some of these results are doubtful; see the notes after them.", "structure": {"cell": {"a": 3.129, "b": 5.934, "c": 6.124}, "sites": [["Na", "4c", 0.1636, 0.25, 0], ["O", "4d", 0.2894, 0.5724, 0.25], ["H", "4d", 0.4522, 0.9835, 0.25]], "relaxed_in": "r²SCAN", "before_relaxation": {"source": "a calculated one from the Materials Project", "space_group": "Pbcm", "cell": {"a": 3.126, "b": 5.867, "c": 6.104}, "sites": [["Na", "4c", 0.1561, 0.25, 0], ["O", "4d", 0.2936, 0.5713, 0.25], ["H", "4d", 0.4501, 0.9783, 0.25]]}}, "values": {"formation_energy_eV_per_atom": -1.439, "energy_above_hull_meV_per_atom": 0, "cohesive_energy_eV_per_atom": 3.52, "band_gap_eV": 4.33, "gap_is_direct": true, "least_direct_gap_eV": 4.33, "density_g_per_cm3": 2.34, "volume_Å3_per_atom": 9.47, "magnetic_order": "none", "dimensions_of_bonding": 3, "is_polar": false, "nearest_neighbours_Å": {"O–H": 0.97, "Na–O": 2.34}, "neighbours": {"Na": "6 O (2 at 2.34, 2 at 2.48 and 2 at 2.53 Å) [NaO₆ octahedron, angles 80 to 105°]", "O": "1 H at 0.97 Å and 6 Na (2 at 2.34, 2 at 2.48 and 2 at 2.53 Å)", "H": "1 O at 0.97 Å, facing 1 O at 2.38 Å (O–H···O 134°)"}, "shortest_distances_of_other_pairs_Å": {"Na–Na": 3.06}, "lowest_mixture_of_other_formulas": [{"formula": "Na3O(OH)", "space_group": "Ima2", "share_of_atoms": 0.5, "formation_energy_eV_per_atom": -1.338, "structure_is_from": "Alexandria"}, {"formula": "NaOH·H2O", "space_group": "Pbca", "share_of_atoms": 0.5, "formation_energy_eV_per_atom": -1.269, "structure_is_from": "the Materials Project"}], "energy_above_that_mixture_meV_per_atom": -135}, "measured": ["Measured on NaOH (Cmcm): cohesive energy 999.75 kJ/mol (enthalpy of atomisation at 298 K).", "Measured on NaOH (Cmcm): cohesive energy 999.75 kJ/mol (enthalpy of atomisation at 298.15 K).", "Measured on NaOH (Cmcm): cohesive energy 999.75 kJ/mol (298 K).", "Measured on NaOH (Cmcm): density 2.03 g/cm³.", "Measured on NaOH (rhombic, Cmcm): formation enthalpy -425 kJ/mol (298 K).", "Measured on NaOH (Cmcm): formation enthalpy -427 kJ/mol, or -1.48 eV/atom (298 K).", "Measured on NaOH (Cmcm): formation enthalpy -425.61 kJ/mol, or -1.4704 eV/atom (298.15 K).", "Measured on NaHO (P21/m): volume 10.98 Å³/atom (diffraction)."], "notes_on_the_results": {"notes": ["Through its 6 O, Na shares faces with 2 Na, edges with 6 Na, and corners with 12 Na (Na–O–Na 128 to 143°).", "Another structure of this formula, one built by analogy with a form of KOH, in space group P2_1/c, lies 2 meV per atom below the crystal, which counts as a tie, and its volume is about 3% larger.", "The relaxed crystal is itself among the listed phases, one from the Materials Project, and the Materials Project or the COD lists a sample in its space group.", "No moments survive from a start with parallel spins.", "The band gap is direct, at Γ."]}, "run_times": {"relaxation_and_ground_state": ["r²SCAN single point, 2 runs (12 atoms): 5 s (90 k-points, spin-polarised) and 5 s (350 k-points) on 4 vCPUs (Intel Xeon 6975P-C).", "r²SCAN relaxation (12 atoms, 90 k-points, 5 steps): 6 s on 4 vCPUs (Intel Xeon 6975P-C).", "r²SCAN single point with band energies, 2 runs (12 atoms, 90 k-points): 6 s (bands at 120 k-points) and 6 s (bands at 4 k-points) on 4 vCPUs (Intel Xeon 6975P-C).", "Together these used 1.9 vCPU-minutes."]}}